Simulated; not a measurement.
{"formula": "MgCu2Au2", "space_group": "C2/m", "property": "orbital make-up of the electronic states", "method": {"name": "r²SCAN, with Löwdin's projections of the states", "program": "our DFT code", "known_error": "In our tests on 61 crystals, our DFT code and VASP agreed within 0.05 eV on a centre and 1 point on a share nine times in ten, but another choice of orbitals often changes a share by 10 to 60% of itself, and typically moves a centre by 0.1 eV, or by 0.3 for an early metal's d and 0.7 for a metal's p."}, "notes": ["Our DFT code projects the states on free atoms' orbitals, made orthogonal by Löwdin's method, and our own script averages over energy, so counts and shares are approximate.", "A shell's centre is the mean energy of the middle 80% of its filled states, over all its element's atoms, and its marks are the means around their 10% and 90% points. Its count includes its share of the bonds, so a formally empty shell has one too.", "Energies are from the Fermi level, and states are counted down to −12 eV. A shell may have gaps between its marks, so its centre is a mean and needn't be a level. Weight in a distant band can pull a mark far out, and the centre too.", "Densities of states are of both spins, and are converged to about 5%, except beside narrow peaks and in dips. Those at the Fermi level are averaged over about 0.1 eV, so beside a steep edge they take in its tail.", "These states are calculated without spin–orbit coupling, which would split Au 5d."], "caution": "Some of these results are doubtful; see the notes after them.", "values": {"filled_shells": {"Cu 3d": {"electrons_per_atom": 9.8, "centre_eV": -2.68, "lower_mark_eV": -4.3, "upper_mark_eV": -1.9}, "Au 5d": {"electrons_per_atom": 9.8, "centre_eV": -5.06, "lower_mark_eV": -6.4, "upper_mark_eV": -2.9}}, "states_at_the_fermi_level_per_eV_per_atom": 0.27, "mean_states_per_eV_per_atom_in_ranges_from_the_fermi_level": {"−1.5 to 0 eV": 0.31, "−0.3 to 0 eV": 0.28, "0 to 0.3 eV": 0.28, "0 to 1.5 eV": 0.25}, "shares_at_the_fermi_level_percent": {"Cu 3d": 12, "Au 5d": 9, "the rest": 79}, "states_at_the_fermi_level_per_eV_per_atom_of_its_element": {"Cu 3d": 0.084, "Au 5d": 0.062}}, "structure": {"cell": {"a": 8.643, "b": 3.965, "c": 6.119, "beta": 134.12}, "sites": [["Mg", "2a", 0, 0, 0], ["Cu", "4i", 0.4042, 0, 0.5943], ["Au", "4i", 0.2092, 0, 0.7926]], "relaxed_in": "r²SCAN", "starting_structure": "a calculated one from the Alexandria database"}, "ground_state": {"method": "r²SCAN", "program": "our DFT code", "energy_above_hull_meV_per_atom": 59, "magnetic_order": "none"}, "repeats": [{"of": "the analysis of the shells", "report": ["Our own script projected VASP's r²SCAN states of our DFT code's structure on free atoms' orbitals, made orthogonal by Löwdin's method, so counts and shares are approximate.", "Filled states per atom, of the shells that this analysis covers, with their centre, and in brackets their mean energies around the 10% and the 90% mark: Cu 3d, 9.8 electrons at −2.69 eV (−4.24 to −1.96); Au 5d, 9.8 electrons at −5.08 eV (−6.39 to −2.91).", "Energies are from the Fermi level, and states are counted down to −12 eV. A shell may have gaps between its marks, and a little weight in a distant band can pull either one far out."]}, {"of": "the analysis of the Fermi level", "report": ["Our own script projected VASP's r²SCAN states of our DFT code's structure on free atoms' orbitals, made orthogonal by Löwdin's method, so counts and shares are approximate.", "States at the Fermi level, per eV and per atom of each element: Cu 3d 0.084 and Au 5d 0.061. So the states there are 12% Cu 3d, 9% Au 5d and 79% in other orbitals.", "All the states, of both spins, per eV and atom: 0.277 at the Fermi level. Below it they average 0.284 over 0.3 eV and 0.311 over 1.5 eV, and above it 0.280 and 0.255.", "Within 1.5 eV of the Fermi level, and averaged over about 0.1 eV, that density is highest (0.43) at the lower end of that range. It is lowest (0.19) at the upper end of that range."]}], "notes_on_the_results": {"notes": ["Within 1.5 eV of the Fermi level the density of states, per eV and atom and averaged over about 0.1 eV, is highest (0.44) at the lower end of that range. Within 1.5 eV of the Fermi level it is lowest (0.18) at the upper end of that range.", "The rest of the states lies in shells that aren't named, such as most elements' outer s, or in no orbital, as between the atoms. At the Fermi level it is so large that the named shells are a poor description. Most metals' empty p shells aren't projected on, so their neighbours' counts and shares take in part of that weight."]}, "run_times": {"this_property": ["Our DFT code, r²SCAN single point with density of states (5 atoms, 11×11×11 k-mesh, 20×20×20 k-mesh for the density of states): 38 s on 16 vCPUs (AMD EPYC)."]}}